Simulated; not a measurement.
{"series": "Films of Ca (space group Fm-3m) with diffuse faces", "what_changes": "the face and the current's direction", "about": "These values are gathered from the members' own records, and the series may have further members that aren't given here. A pair of members is compared in the methods that have both. The methods disagree on it if two put it in opposite orders, each by more than any stated margin, and it's otherwise too close to tell if one is within that margin. Signs are counted likewise. A percentage is null where the mean size is within the margin. Agreement between methods doesn't show that they're right.", "quantities": [{"quantity": "the resistivity at 10 nm and 295 K, in µΩ cm", "methods_and_checks": ["Plane-wave PAW DFT, on perfect crystals, each at its functional's own 0 K lattice. Each film or square line is a flawless single crystal at 295 K, with the bulk's bands, and with walls that are assumed to scatter every electron diffusely. Grain boundaries, liners, surface states and confinement are left out, so the narrowest widths only show that model's limit. It's solved in the relaxation-time approximation, in which each state takes the transport time of the nearest patch of the Fermi surface in the bulk's full Boltzmann solution for scattering by phonons. A mean is over 192 evenly spread orientations, as for long grains in series. This model passed its lab check on elemental metals' films. With diffuse faces the main method differed from 16 measured rises in resistivity of thin single-crystal films, of 6 elemental metals and nearly all from one laboratory, by 39% on average (12 too low), where our limit for passing is 50%, and gave about half of the one magnet's. It differed from 12 less certain values by a factor of 1.5 on average. An earlier study of this model missed a stricter limit on more films. Lines are unchecked. No compound has a firm check. The indices count a conventional cell whose a, b and c are 5.57, 5.57 and 5.57 Å. In r²SCAN the search found a spin-polarised state 18 meV an atom lower, with next to no net moment on any atom. It wasn't taken, so the values are those of the state without spin. r²SCAN tends to overstate metals' magnetism, so the real crystal may have no such state."], "members": [{"member": "(001), with the current along [110]", "r²SCAN": 14.0, "PBEsol": 18.5, "RPBE": 14.6}, {"member": "(001), with the current at right angles to [110]", "r²SCAN": 14.0, "PBEsol": 18.5, "RPBE": 14.6}, {"member": "(110), with the current along [1-10]", "r²SCAN": 10.5, "PBEsol": 14.2, "RPBE": 10.9}, {"member": "(110), with the current at right angles to [1-10]", "r²SCAN": 12.9, "PBEsol": 17.4, "RPBE": 13.6}, {"member": "(111), with the current along [10-1]", "r²SCAN": 11.4, "PBEsol": 15.1, "RPBE": 11.6}, {"member": "(111), with the current at right angles to [10-1]", "r²SCAN": 11.4, "PBEsol": 15.1, "RPBE": 11.6}], "agreement": {"margin": 0.1, "all methods": {"on_each_member's_sign": {"agree": 6, "disagree": 0}, "on_each_pair's_order": {"agree": 13, "disagree": 0, "too_close_to_tell": 2}}, "PBEsol against r²SCAN": {"on_each_member's_sign": {"agree": 6, "disagree": 0}, "on_each_pair's_order": {"agree": 13, "disagree": 0, "too_close_to_tell": 2}, "mean_difference": 4.1, "mean_absolute_difference_as_percent_of_the_mean_size": 33.2, "mean_absolute_difference_in_changes_between_members_as_percent_of_their_mean_size": 26.9}, "RPBE against r²SCAN": {"on_each_member's_sign": {"agree": 6, "disagree": 0}, "on_each_pair's_order": {"agree": 13, "disagree": 0, "too_close_to_tell": 2}, "mean_difference": 0.45, "mean_absolute_difference_as_percent_of_the_mean_size": 3.6, "mean_absolute_difference_in_changes_between_members_as_percent_of_their_mean_size": 14.6}}}]}